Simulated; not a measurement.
{"formula": "Li5SbS4Cl2", "space_group": "Amm2", "property": "Mössbauer parameters", "of": {"nucleus": "121Sb"}, "method": {"name": "r²SCAN", "program": "dft", "known_error": "In our tests its isomer shifts missed 16 measured ones by 0.5 mm/s on average, and its quadrupole couplings missed 83 measured ones of various elements, three of them Sb's, by 10% in the median."}, "notes": ["The parameters are for atoms at rest. Velocities are for the γ ray of 37.13 keV. The coupling is eQVzz, for the ground level's tabulated quadrupole moment Q of −543 mb (Stone, IAEA, INDC(NDS)-0833, 2021).", "The isomer shift is against InSb, from the density at the nucleus by a straight line that is fitted to the measured shifts of 16 sites. In our tests that line put InSb itself at +0.47 mm/s, and not at zero. How well it ranks similar crystals hasn't been tested.", "Spin–orbit coupling is left out, which can move the gradients at and beside Sb. In our tests it moved some heavy elements' by next to nothing, and Bi's in Bi₂Se₃ by over half.", "Where the asymmetry is near 1, the signs and Vzz's axis say little.", "The remaining notes are on the crystal's structure and ground state.", "The gap in r²SCAN is typically 20 to 30% too narrow, by our tests."], "values": {"sites": {"Sb": {"isomer_shift_mm_per_s": 2.58, "quadrupole_coupling_mm_per_s": 0.29, "Vzz_1e21_V_per_m2": -0.67, "asymmetry": 0.94, "Vzz_axis": "along c"}}}, "structure": {"cell": {"a": 7.339, "b": 10.813, "c": 6.045}, "sites": [["Li", "2a", 0, 0, 0], ["Li", "8f", 0.2457, 0.1926, 0.4925], ["Sb", "2b", 0.5, 0, 0.9486], ["S", "4c", 0.2403, 0, 0.7231], ["S", "4e", 0.5, 0.1759, 0.177], ["Cl", "4d", 0, 0.1754, 0.2254]], "relaxed_in": "r²SCAN", "starting_structure": "a calculated one, made by putting other elements into a structure from the Materials Project or the Crystallography Open Database and relaxing it with the learned potential PET-OMat"}, "ground_state": {"method": "r²SCAN", "program": "dft", "energy_above_hull_meV_per_atom": 21, "magnetic_order": "none"}, "notes_on_the_results": {"notes": ["By Löwdin's projections, Sb's valence shell holds 1.34 s and 2.47 p electrons, of which the p orbital along the axis of Vzz holds 0.82 electrons, and the two across it 0.82 each on average. These counts move charge from anions to cations, so they compare only between sites with like neighbours, and to about 0.03 electron. In our tests an imbalance of under 0.2 electron followed the gradient poorly. In a few test crystals an s electron was worth about −19 mm/s of shift, and a p electron +1."]}, "run_times": {"this_property": ["r²SCAN single point with electric field gradients (12 atoms, 160 k-points): 17 s on 4 vCPUs (Intel Xeon).", "r²SCAN single point (12 atoms, 160 k-points): 33 s on 4 vCPUs (Intel Xeon).", "Together these used 3.3 vCPU-minutes."]}}